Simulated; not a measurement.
{"material": "amorphous SiO₂/largely crystalline HfO₂ with an oxide layer of 75% U and 25% B", "family": "dipole layers between amorphous silica and largely crystalline hafnia", "design": {"dopant": "U", "codopant": "B", "share": 25}, "added_cations_1e14_per_cm2": {"B": 1.81, "U": 5.44}, "method": "Learned potentials made this structure. NEP89 quenched the two films, and PET-MAD relaxed them, and then, with every mass set to 25 u, melted the middle of the stack at 5000 K, held it at 3200 K for 4.5 ps, cooled it to 1400 K in 9 ps and then to 100 K, and relaxed it. r²SCAN at 500 eV (PAW, Γ point, dipole correction) then relaxed it for up to 12 steps, towards 0.12 eV/Å. Atoms tagged 0 stayed where the potentials put them, and those tagged 2 moved as one body. The undoped stacks' and crystalline oxides' values were calculated beforehand in the DFT code, with the same PAW files. A threshold shift is the vacuum step of a blank, which is the same stack with a layer of HfO₂, less this stack's.", "check_against_measurements": "This method missed its check: for six elements, differences between mean shifts were 0.32 V off, where 0.25 was allowed and predicting no change gives 0.44. That supports a large change's direction, and not its size. The other quantities are unchecked. No measured shift was compared for B. No measured shift was compared for U.", "limits": "There is no silicon channel, gate metal or fixed charge, and the layer was put at the interface by hand. The potentials have no explicit long-range electrostatics. PET-MAD's energies favour large dipoles more than r²SCAN's do, so it probably exaggerates differences between layers. The slab's free faces can set its gap. The melt's height is fixed by an assumed volume for each oxide, which the added thickness mostly repeats.", "note": "This is one small glass. Its step scatters from glass to glass by 0.6 to 1.2 V, depending on the layer, so only the mean of many is a prediction. A state's shares are as the DFT code divides it among the atoms, and another division would give other shares.", "zero_of_the_shifts": "The blank only adds HfO₂ to HfO₂, which should shift nothing, yet its vacuum step lies 0.26 ± 0.05 V from that of the stack with no layer, for an unknown cause. So the zero of these shifts is unsure by about that much, and those from the blank were mostly more negative than the measured ones.", "threshold_shift_of_all_cells_V": {"mean": -0.336, "standard_error": 0.064, "cells": 117, "mean_from_the_stack_with_no_layer": -0.076}, "r2SCAN": {"vacuum_step_hafnia_less_silica_eV": -0.246, "slab_gap_eV": 0.824, "highest_filled_state_shares": {"Si": 0.0, "O": 0.96, "Hf": 0.04, "U": 0.0, "B": 0.0}, "lowest_empty_state_shares": {"Si": 0.0, "O": 0.09, "Hf": 0.0, "U": 0.91, "B": 0.0}, "threshold_shift_V": -1.298, "largest_force_left_eV_per_angstrom": 1.28, "dopants": {"B": {"effective_coordination_number": 2.82, "oxygen_bond_angstrom": 1.351, "share_of_its_oxygens_on_Si": 0.67, "share_of_its_oxygens_on_Hf": 0.0}, "U": {"effective_coordination_number": 4.56, "oxygen_bond_angstrom": 2.021, "share_of_its_oxygens_on_Si": 0.04, "share_of_its_oxygens_on_Hf": 0.64}}, "Si_O_Si_bridges": 44, "oxygens_on_one_Si": 8, "O_O_bonds": 0}, "structure_from_the_learned_potentials": {"cell_angstrom": [10.5, 10.5, 30.0], "elements": "Si O Si Si Si O O O O Si O O Si O O O O O Si O O Si O O Si Si O Si O Si O O O O Si O O Si O Si O O O Si Si O Si Si Si O Si O O O Si O O O O O O O O Si O O O O O Si O O Hf O Hf O O O O O O Hf O O O Hf Hf O Hf O O Hf Hf Hf O O Hf O Hf O O Hf Hf Hf O Hf O O O Hf O O Hf Hf Hf O O O O O O Hf O O Hf O O O O O O O O O O Hf O O Hf Hf O O O O O U O O O O O O O U O O O O O O O B U O O O O O O U U B U", "tags": "00001001110001000001110011011001110110111000011011000011100110111100100022121212221221212222211121112112212222112212212112211122222111111211111111111111111111111111111111111", "positions_angstrom": [[8.664, 9.329, 6.28], [10.185, 8.838, 6.219], [7.684, 6.596, 6.133], [7.259, 2.282, 8.559], [8.38, 9.117, 11.348], [2.057, 10.131, 6.201], [5.978, 1.662, 7.765], [6.744, 6.935, 12.898], [6.799, 10.315, 17.417], [1.751, 1.762, 8.985], [9.453, 3.037, 5.286], [3.985, 9.291, 7.676], [4.941, 5.082, 6.306], [0.262, 1.032, 8.897], [10.035, 4.465, 7.535], [1.264, 8.725, 8.264], [8.048, 9.364, 7.8], [1.68, 3.224, 8.332], [7.469, 8.053, 8.599], [9.869, 0.227, 18.998], [3.276, 7.611, 9.512], [2.708, 0.564, 11.423], [6.226, 5.941, 5.79], [8.746, 0.332, 5.669], [5.605, 4.75, 9.354], [6.546, 5.542, 12.108], [8.416, 2.32, 7.443], [9.525, 1.081, 9.993], [4.116, 10.381, 15.709], [5.539, 1.998, 6.219], [4.389, 0.881, 5.949], [0.189, 6.103, 12.392], [0.801, 7.83, 10.704], [7.946, 1.339, 9.661], [3.386, 0.126, 6.99], [5.05, 5.07, 12.593], [0.564, 4.93, 10.007], [2.026, 5.938, 6.153], [9.461, 10.204, 10.805], [5.389, 9.791, 11.756], [6.829, 3.726, 9.07], [6.88, 1.986, 5.296], [7.811, 8.13, 5.531], [4.512, 8.522, 8.977], [0.859, 4.606, 8.449], [7.519, 1.796, 14.887], [3.951, 4.232, 11.766], [1.22, 8.806, 6.643], [0.968, 4.953, 11.586], [6.328, 5.746, 10.459], [9.922, 4.499, 5.906], [8.8, 5.603, 5.511], [1.813, 5.718, 7.754], [5.887, 7.891, 8.458], [0.29, 7.71, 12.267], [2.569, 5.047, 11.749], [7.118, 4.627, 15.235], [4.932, 5.23, 7.909], [3.539, 5.602, 5.688], [2.386, 9.825, 10.456], [2.185, 1.836, 10.572], [0.9, 5.006, 5.39], [5.066, 9.327, 10.263], [1.883, 8.458, 9.723], [7.964, 8.142, 10.121], [9.278, 8.306, 12.416], [4.967, 3.49, 5.995], [1.839, 7.519, 5.9], [2.341, 0.372, 12.953], [8.409, 1.913, 5.872], [7.998, 6.759, 7.747], [3.024, 1.074, 8.234], [6.15, 5.337, 23.188], [7.261, 3.587, 22.898], [1.646, 7.301, 20.017], [9.983, 0.085, 22.7], [9.728, 5.692, 15.29], [7.592, 1.838, 24.712], [0.798, 8.803, 21.054], [4.783, 1.834, 24.664], [9.982, 3.58, 22.696], [3.485, 0.084, 24.287], [3.414, 6.389, 19.128], [2.013, 0.084, 22.895], [7.263, 0.089, 22.898], [2.707, 9.351, 14.316], [0.898, 1.834, 23.177], [6.73, 9.249, 15.143], [0.9, 8.834, 23.18], [2.341, 8.835, 24.71], [2.34, 1.837, 24.703], [8.737, 3.584, 24.285], [0.9, 5.333, 23.178], [7.149, 3.568, 20.588], [6.05, 1.947, 21.045], [7.673, 4.446, 12.589], [6.15, 8.838, 23.186], [6.744, 7.32, 18.914], [7.152, 8.387, 17.17], [4.624, 1.188, 17.929], [4.734, 0.087, 22.704], [5.706, 7.773, 14.364], [0.032, 9.774, 17.233], [8.737, 0.087, 24.287], [7.594, 5.335, 24.714], [9.462, 2.104, 17.952], [10.035, 1.835, 24.656], [4.784, 5.336, 24.663], [2.012, 7.084, 22.896], [6.147, 1.838, 23.187], [8.818, 5.082, 20.789], [1.561, 6.353, 16.963], [3.486, 7.083, 24.288], [3.483, 3.584, 24.287], [1.118, 0.061, 20.04], [9.98, 7.083, 22.696], [4.784, 8.834, 24.66], [5.226, 2.763, 15.981], [2.34, 5.334, 24.709], [8.267, 5.376, 17.718], [4.459, 5.106, 16.976], [8.74, 7.085, 24.288], [7.594, 8.841, 24.714], [8.547, 2.641, 19.668], [1.236, 3.638, 20.165], [0.905, 1.846, 20.979], [4.732, 7.085, 22.703], [10.035, 5.332, 24.653], [4.732, 3.585, 22.705], [2.013, 3.586, 22.892], [10.036, 8.83, 24.656], [4.462, 0.766, 11.591], [6.054, 8.68, 21.03], [1.592, 8.844, 18.607], [0.536, 3.666, 12.469], [3.582, 6.872, 16.95], [6.028, 6.998, 16.194], [7.262, 7.088, 22.904], [3.187, 10.277, 17.658], [4.435, 1.871, 19.766], [1.484, 0.818, 17.978], [6.362, 5.564, 21.024], [10.292, 6.686, 19.13], [9.663, 3.272, 16.007], [3.184, 0.29, 19.837], [8.501, 6.877, 20.665], [1.332, 8.326, 13.305], [9.979, 2.334, 10.887], [7.503, 2.705, 17.3], [4.43, 4.013, 10.218], [3.709, 7.622, 15.02], [4.314, 8.496, 17.904], [9.152, 8.184, 17.042], [6.212, 4.157, 17.109], [3.068, 3.258, 19.772], [9.489, 2.133, 13.215], [9.523, 0.697, 16.489], [1.235, 5.466, 20.984], [1.713, 9.524, 16.014], [0.267, 3.712, 18.42], [3.324, 8.218, 20.818], [10.175, 2.652, 12.182], [10.092, 5.828, 17.184], [5.764, 3.631, 19.101], [4.639, 9.033, 12.976], [3.85, 2.827, 12.574], [7.003, 9.809, 11.937], [8.574, 8.624, 20.554], [5.329, 1.234, 13.697], [8.644, 3.662, 14.41], [4.935, 7.439, 20.135], [4.586, 1.707, 12.752], [6.036, 0.862, 15.779]]}, "structure_after_r2SCAN": {"cell_angstrom": [10.5, 10.5, 30.0], "elements": "Si O Si Si Si O O O O Si O O Si O O O O O Si O O Si O O Si Si O Si O Si O O O O Si O O Si O Si O O O Si Si O Si Si Si O Si O O O Si O O O O O O O O Si O O O O O Si O O Hf O Hf O O O O O O Hf O O O Hf Hf O Hf O O Hf Hf Hf O O Hf O Hf O O Hf Hf Hf O Hf O O O Hf O O Hf Hf Hf O O O O O O Hf O O Hf O O O O O O O O O O Hf O O Hf Hf O O O O O U O O O O O O O U O O O O O O O B U O O O O O O U U B U", "tags": "00001001110001000001110011011001110110111000011011000011100110111100100022121212221221212222211121112112212222112212212112211122222111111211111111111111111111111111111111111", "positions_angstrom": [[8.664, 9.329, 6.28], [10.185, 8.838, 6.219], [7.684, 6.596, 6.133], [7.259, 2.282, 8.559], [8.331, 9.15, 11.345], [2.057, 10.131, 6.201], [5.978, 1.662, 7.765], [6.64, 7.126, 12.763], [6.427, 10.511, 17.337], [1.738, 1.76, 8.964], [9.453, 3.037, 5.286], [3.985, 9.291, 7.676], [4.941, 5.082, 6.306], [0.268, 1.0, 8.87], [10.035, 4.465, 7.535], [1.264, 8.725, 8.264], [8.048, 9.364, 7.8], [1.68, 3.224, 8.332], [7.469, 8.053, 8.599], [9.418, 0.475, 18.668], [3.273, 7.625, 9.534], [2.691, 0.612, 11.366], [6.226, 5.941, 5.79], [8.746, 0.332, 5.669], [5.592, 4.753, 9.333], [6.465, 5.738, 11.978], [8.416, 2.32, 7.443], [9.526, 1.07, 9.97], [3.775, 10.567, 15.606], [5.539, 1.998, 6.219], [4.389, 0.881, 5.949], [0.169, 6.13, 12.378], [0.743, 7.839, 10.65], [7.944, 1.33, 9.649], [3.386, 0.126, 6.99], [4.982, 5.257, 12.505], [0.544, 4.946, 9.996], [2.026, 5.938, 6.153], [9.443, 10.211, 10.809], [5.345, 9.844, 11.722], [6.822, 3.724, 9.086], [6.88, 1.986, 5.296], [7.811, 8.13, 5.531], [4.512, 8.522, 8.977], [0.859, 4.606, 8.449], [7.241, 2.374, 14.441], [3.941, 4.283, 11.75], [1.22, 8.806, 6.643], [0.92, 4.959, 11.577], [6.25, 5.863, 10.341], [9.922, 4.499, 5.906], [8.8, 5.603, 5.511], [1.813, 5.718, 7.754], [5.887, 7.891, 8.458], [0.22, 7.732, 12.204], [2.519, 5.012, 11.753], [6.492, 4.723, 14.955], [4.932, 5.23, 7.909], [3.539, 5.602, 5.688], [2.356, 9.847, 10.447], [2.185, 1.889, 10.536], [0.9, 5.006, 5.39], [5.059, 9.377, 10.225], [1.872, 8.467, 9.724], [7.945, 8.16, 10.12], [9.211, 8.311, 12.407], [4.967, 3.49, 5.995], [1.839, 7.519, 5.9], [2.273, 0.505, 12.885], [8.409, 1.913, 5.872], [7.998, 6.759, 7.747], [3.024, 1.074, 8.234], [5.401, 5.659, 22.86], [6.513, 3.909, 22.57], [0.977, 7.555, 19.802], [9.234, 0.407, 22.372], [9.09, 5.775, 15.01], [6.843, 2.16, 24.384], [0.121, 9.099, 20.743], [4.035, 2.157, 24.336], [9.233, 3.902, 22.368], [2.737, 0.406, 23.959], [2.676, 6.555, 18.919], [1.265, 0.406, 22.567], [6.514, 0.411, 22.57], [2.588, 9.469, 14.199], [0.149, 2.156, 22.849], [6.296, 9.382, 15.108], [0.151, 9.156, 22.852], [1.593, 9.157, 24.382], [1.592, 2.159, 24.375], [7.989, 3.906, 23.957], [0.151, 5.655, 22.85], [6.598, 3.903, 20.266], [5.434, 2.328, 20.706], [7.602, 4.636, 12.381], [5.402, 9.161, 22.858], [6.45, 7.545, 18.741], [6.861, 8.542, 16.984], [4.224, 1.372, 17.72], [3.985, 0.409, 22.376], [5.51, 7.804, 14.275], [-0.357, 9.996, 16.889], [7.988, 0.409, 23.959], [6.845, 5.658, 24.386], [8.9, 2.288, 17.698], [9.287, 2.157, 24.328], [4.035, 5.658, 24.335], [1.263, 7.406, 22.568], [5.399, 2.16, 22.859], [7.942, 5.568, 20.532], [0.913, 6.45, 16.594], [2.737, 7.406, 23.96], [2.735, 3.906, 23.959], [0.605, 0.32, 19.764], [9.232, 7.405, 22.368], [4.035, 9.156, 24.332], [4.773, 2.832, 15.686], [1.592, 5.656, 24.381], [7.75, 5.364, 17.485], [3.952, 5.471, 16.649], [7.991, 7.407, 23.96], [6.845, 9.163, 24.386], [7.921, 2.914, 19.353], [0.734, 3.914, 19.976], [0.286, 2.112, 20.657], [3.984, 7.407, 22.375], [9.287, 5.655, 24.325], [3.984, 3.907, 22.377], [1.264, 3.908, 22.564], [9.287, 9.152, 24.328], [4.434, 0.829, 11.516], [5.414, 8.874, 20.707], [1.07, 9.037, 18.356], [0.416, 3.7, 12.459], [2.839, 7.066, 16.787], [6.065, 6.981, 16.024], [6.513, 7.41, 22.576], [2.757, 10.412, 17.453], [3.858, 2.138, 19.49], [1.059, 0.973, 17.617], [5.395, 5.828, 20.68], [9.684, 6.924, 18.817], [9.298, 3.528, 15.98], [2.661, 0.568, 19.566], [7.852, 7.413, 20.345], [1.258, 8.403, 13.198], [10.01, 2.339, 10.816], [6.899, 2.658, 16.953], [4.432, 4.021, 10.22], [3.536, 7.742, 14.946], [3.82, 8.583, 17.73], [8.814, 8.352, 16.76], [5.791, 4.526, 16.713], [2.545, 3.558, 19.471], [9.322, 2.155, 13.092], [8.996, 0.859, 16.197], [0.506, 5.746, 20.726], [1.434, 9.529, 15.838], [-0.285, 3.946, 18.282], [2.715, 8.524, 20.467], [10.09, 2.662, 12.13], [9.546, 5.879, 16.955], [5.311, 4.016, 18.618], [4.492, 9.07, 12.859], [3.964, 2.903, 12.606], [6.96, 9.872, 11.911], [8.005, 9.156, 20.277], [5.253, 1.089, 13.65], [8.416, 3.798, 14.193], [4.269, 7.54, 19.949], [4.584, 1.714, 12.717], [5.679, 1.14, 15.88]]}, "run_times": ["melt and quench of 2 cells with the learned potential PET-MAD, 64 runs (173 atoms): 2,401 to 6,276 s each on 4 vCPUs (AMD EPYC, Intel Xeon).", "r²SCAN relaxation, 126 runs (173 atoms): 574 to 7,458 s each on 16 vCPUs (AMD EPYC, Intel Xeon).", "HSE06 single point, 4 runs (173 atoms): 693 to 2,666 s each on 16 vCPUs (AMD EPYC, Intel Xeon)."]}